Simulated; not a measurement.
{"formula": "K2BaNpSe4", "space_group": "P2/m", "property": "Bader charges", "method": {"name": "r²SCAN+rVV10, with Bader's analysis of the density", "program": "our DFT code", "known_error": "In our tests on over 100 crystals, our DFT code's and VASP's mean charges of an element differed by 0.01 e in the median, and by about 0.3 e at most, in perchlorates, where our DFT code's match a calculation with all the electrons."}, "notes": ["A Bader charge is not an oxidation state: in a salt it's usually smaller, and in an alloy it also counts how the atoms share the space.", "Our own script averages the atoms' charges, and gives any maximum of the density on a bond between two like atoms of a non-metal or metalloid to those atoms.", "The values leave out spin–orbit coupling.", "The remaining notes are on the crystal's structure and ground state.", "A partly filled 5f shell has several states in r²SCAN, and a calculation can end in one that is up to 0.1 eV per atom above the lowest, with another gap and another ranking of the magnetic orders.", "The ground state's moments on neptunium are the spins alone, without the orbital moments that spin–orbit coupling brings. The real moments on neptunium, and their order, may be quite different, or they may vanish.", "r²SCAN puts the filled 5f levels of neptunium too high and the empty ones too low, so the real gap may be much wider than r²SCAN's.", "r²SCAN+rVV10 can choose the wrong magnetic order, or give one to a crystal that really has none."], "caution": "The crystal's structure or ground state is in some doubt; see the notes after the results.", "values": {"mean_charges_e": {"K": 0.8, "Ba": 1.41, "Np": 1.94, "Se": -1.24}, "mean_basin_volumes_Å3": {"K": 22.5, "Ba": 27.4, "Np": 21.3, "Se": 41.4}}, "structure": {"cell": {"a": 7.89, "b": 4.395, "c": 7.882, "beta": 108.5}, "sites": [["K", "1a", 0, 0, 0], ["K", "1e", 0.5, 0.5, 0], ["Ba", "1f", 0, 0.5, 0.5], ["Np", "1g", 0.5, 0, 0.5], ["Se", "2m", 0.2782, 0, 0.7161], ["Se", "2n", 0.2892, 0.5, 0.2915]], "relaxed_in": "r²SCAN+rVV10", "starting_structure": "a calculated one from the Alexandria database"}, "ground_state": {"method": "r²SCAN+rVV10", "program": "our DFT code", "energy_above_hull_meV_per_atom": 51, "magnetic_order": "ferromagnetic", "kind_of_order_is_decided_in_this_method": false}, "notes_on_the_results": {"notes": ["The remaining notes are on the crystal's structure and ground state.", "The magnetic order is undecided, since the states that were compared may fill their orbitals differently."]}, "run_times": {"this_property": ["Our DFT code, r²SCAN+rVV10 single point with Bader charges (8 atoms, 144 k-points, spin-polarised): 47 s on 16 vCPUs (Intel Xeon)."]}}